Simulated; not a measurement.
{"formula": "C24H35I2NO5", "space_group": "P1", "property": "Bader charges", "method": {"name": "r²SCAN+rVV10, with Bader's analysis of the density", "program": "our DFT code", "known_error": "In our tests on over 100 crystals, our DFT code's and VASP's mean charges of an element differed by 0.01 e in the median, and by about 0.3 e at most, in perchlorates, where our DFT code's match a calculation with all the electrons."}, "notes": ["Sites are numbered by element in the order of the structure's list, and are given only where an element's atoms differ by 0.05 e or more.", "A Bader charge is not an oxidation state: in a salt it's usually smaller, and in an alloy it also counts how the atoms share the space.", "Our own script averages the atoms' charges, and gives any maximum of the density on a bond between two like atoms of a non-metal or metalloid to those atoms.", "The values leave out spin–orbit coupling.", "The remaining notes are on the crystal's structure and ground state.", "In a crystal of molecules, the gap in r²SCAN+rVV10 was typically 35 to 45% narrower than by G₀W₀ in our tests.", "With spin–orbit coupling a gap in r²SCAN+rVV10 is usually too narrow, so it needn't be nearer the real one than the gap without."], "structure": {"cell": {"a": 8.249, "b": 8.7, "c": 9.551, "alpha": 97.54, "beta": 101.22, "gamma": 95.69}, "sites": [["C", "1a", 0, 0, 0], ["C", "1a", 0.0017, 0.9401, 0.1429], ["C", "1a", 0.0762, 0.7521, 0.2994], ["C", "1a", 0.1519, 0.865, 0.2133], ["C", "1a", 0.1921, 0.117, 0.5263], ["C", "1a", 0.2298, 0.9615, 0.4585], ["C", "1a", 0.264, 0.5198, 0.9252], ["C", "1a", 0.3264, 0.6145, 0.8367], ["C", "1a", 0.3404, 0.536, 0.0707], ["C", "1a", 0.3735, 0.9003, 0.5495], ["C", "1a", 0.4656, 0.7245, 0.8936], ["C", "1a", 0.4779, 0.6474, 0.1277], ["C", "1a", 0.5432, 0.7417, 0.039], ["C", "1a", 0.6044, 0.5471, 0.5749], ["C", "1a", 0.6455, 0.2752, 0.4837], ["C", "1a", 0.673, 0.9667, 0.236], ["C", "1a", 0.6875, 0.8689, 0.0966], ["C", "1a", 0.7248, 0.4441, 0.5219], ["C", "1a", 0.8461, 0.4413, 0.3063], ["C", "1a", 0.8505, 0.5257, 0.1748], ["C", "1a", 0.876, 0.7296, 0.9592], ["C", "1a", 0.8895, 0.465, 0.6303], ["C", "1a", 0.8944, 0.7013, 0.225], ["C", "1a", 0.912, 0.8654, 0.8801], ["H", "1a", 0.0928, 0.1592, 0.4541], ["H", "1a", 0.1454, 0.6525, 0.3157], ["H", "1a", 0.1552, 0.1046, 0.6283], ["H", "1a", 0.157, 0.4322, 0.8817], ["H", "1a", 0.2161, 0.8105, 0.134], ["H", "1a", 0.2673, 0.6031, 0.7233], ["H", "1a", 0.3036, 0.2024, 0.5495], ["H", "1a", 0.2907, 0.4618, 0.1391], ["H", "1a", 0.3491, 0.8957, 0.6571], ["H", "1a", 0.3885, 0.7837, 0.4997], ["H", "1a", 0.4889, 0.978, 0.5605], ["H", "1a", 0.5133, 0.8007, 0.8256], ["H", "1a", 0.4877, 0.5328, 0.4947], ["H", "1a", 0.5341, 0.66, 0.2418], ["H", "1a", 0.5421, 0.2598, 0.3902], ["H", "1a", 0.55, 0.0057, 0.2172], ["H", "1a", 0.5768, 0.5124, 0.6744], ["H", "1a", 0.5981, 0.2439, 0.5766], ["H", "1a", 0.6574, 0.6702, 0.5958], ["H", "1a", 0.6809, 0.9029, 0.3276], ["H", "1a", 0.689, 0.9471, 0.0161], ["H", "1a", 0.7358, 0.1974, 0.4621], ["H", "1a", 0.7233, 0.5006, 0.1087], ["H", "1a", 0.7642, 0.0708, 0.265], ["H", "1a", 0.7644, 0.6484, 0.9094], ["H", "1a", 0.799, 0.9018, 0.8201], ["H", "1a", 0.8189, 0.7351, 0.3022], ["H", "1a", 0.8654, 0.4296, 0.7308], ["H", "1a", 0.9011, 0.3769, 0.0291], ["H", "1a", 0.9321, 0.1009, 0.9952], ["H", "1a", 0.945, 0.5873, 0.6516], ["H", "1a", 0.977, 0.3924, 0.5918], ["H", "1a", 0.9811, 0.6632, 0.9771], ["H", "1a", 0.9766, 0.0291, 0.2242], ["H", "1a", 0.9891, 0.8327, 0.8032], ["O", "1a", 0.0818, 0.8517, 0.4314], ["O", "1a", 0.2673, 0.972, 0.3175], ["O", "1a", 0.7525, 0.5075, 0.3896], ["O", "1a", 0.9163, 0.3279, 0.3246], ["O", "1a", 0.9645, 0.4661, 0.0981], ["N", "1a", 0.8586, 0.805, 0.1073], ["I", "1a", 0.246, 0.092, 0.9732], ["I", "1a", 0.6296, 0.2253, 0.8856]], "relaxed_in": "r²SCAN+rVV10", "starting_structure": "a measured one from the Crystallography Open Database"}, "values": {"mean_charges_e": {"C": 0.21, "H": 0.07, "O": -1.15, "N": -0.93, "I": -0.3}, "charges_of_unlike_sites_e": {"C1": -0.17, "C2": 0.22, "C3": 0.5, "C4": 0.55, "C5": -0.02, "C6": 0.94, "C7": -0.03, "C8": -0.04, "C9": -0.02, "C10": -0.02, "C11": -0.04, "C12": -0.06, "C13": -0.03, "C14": -0.02, "C15": -0.03, "C16": -0.03, "C17": 0.22, "C18": 0.42, "C19": 1.68, "C20": 0.56, "C21": 0.21, "C22": -0.03, "C23": 0.24, "C24": 0.01, "H1": 0.05, "H2": 0.05, "H3": 0.04, "H4": 0.06, "H5": 0.07, "H6": 0.05, "H7": 0.03, "H8": 0.07, "H9": 0.03, "H10": 0.0, "H11": 0.04, "H12": 0.05, "H13": 0.01, "H14": 0.05, "H15": 0.03, "H16": 0.08, "H17": 0.04, "H18": 0.05, "H19": 0.01, "H20": 0.01, "H21": 0.08, "H22": 0.03, "H23": 0.09, "H24": 0.05, "H25": 0.08, "H26": 0.04, "H27": 0.1, "H28": 0.04, "H29": 0.58, "H30": 0.09, "H31": 0.0, "H32": 0.04, "H33": 0.1, "H34": 0.09, "H35": 0.05, "O1": -1.1, "O2": -1.09, "O3": -1.15, "O4": -1.23, "O5": -1.16, "I1": 0.06, "I2": -0.67}, "mean_basin_volumes_Å3": {"C": 8.5, "H": 6.4, "O": 15.3, "N": 7.3, "I": 49.4}}, "ground_state": {"method": "r²SCAN+rVV10", "program": "our DFT code", "energy_above_hull_meV_per_atom": 167, "magnetic_order": "none"}, "notes_on_the_results": {"notes": ["The basins leave out 8% of the cell, where the density is under 0.001 electrons per bohr³."]}, "run_times": {"this_property": ["Our DFT code, r²SCAN+rVV10 single point with Bader charges (67 atoms, 72 k-points): 65 s on 16 vCPUs (AMD EPYC)."]}}